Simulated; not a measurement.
{"film": "phosphosilicate glass with one P to eight Si", "guest": "Re", "charge": "0", "method": "Plane-wave PAW DFT in our DFT code, at Γ, in fixed periodic cells with one added atom of the guest. Many starts were proposed by a learned potential, and r²SCAN found every structure here, with a cutoff of 330 eV, coarse grids and a held total spin. Energies are single points at those structures, with a free spin and the program's search for lower electronic states, in r²SCAN, r²SCAN+rVV10 and PBEsol at 570 eV, and in HSE06 and DD-PBE0 at 510 eV. (The cutoffs are smooth, and the program's warnings quote their upper ends, 10% higher.) Another method may prefer another site, spin or path than r²SCAN's. DD-PBE0 is PBE0 with 1/ε∞ of exact exchange, here 0.46. A full shell with a wide gap was tested for a magnetic state only in r²SCAN. There is no spin–orbit coupling, and no thermal or zero-point term. A cell's highest filled and lowest empty Kohn–Sham levels are given where they lie at the guest, shifted for its images, which can put them outside the gap.", "cells": "The film is modelled by 5 periodic cells, with no surface, which were chosen from 12 for a low energy and a wide gap. Each was built from chosen groups, with no dangling bond, by Wooten, Winer and Weaire's bond switching on our own rough springs, at a chosen 2.2 g/cm³, so its chemistry is assumed, and a deposited film has more defects. The learned potential PET-MAD-S 1.6 then relaxed each, with or without a brief anneal, and kept whichever of 50 or more local disturbances lowered it, and r²SCAN+rVV10 relaxed it to zero stress. This record uses 3 of them.", "check_against_measurements": "This film and charge haven't been checked. In the method's main check, which it missed, singly charged ions' barriers in SiO₂ and As₂Se₃ were about a quarter too low. Six looser comparisons were from 56% too low to 31% too high, and four disputed or doubtful measurements were missed by factors of 2 to 9.", "known_errors": "Cells' barriers scatter by a median 21% of their mean. A missed chain leaves a barrier too high, and a missed site too low. Searched twice as hard from another seed, 11 barriers under 2.8 eV moved by a mean of 7% (37% at worst). Higher ones are usually too high: 11 moved by a mean of 12% (39% at worst), mostly downwards. The RPA, at r²SCAN's structures, differed from 113 full shells' barriers by a mean of 4%, and VASP's r²SCAN from 14 barriers by 1%. In cells four times as large, 9 barriers at charge +1 moved by a mean of 1.4%, and 3 other saddles weren't found again. Real films have rarer and deeper traps, and other defects, than a few small cells do.", "film_alone": {"atoms_in_a_cell": {"Si": 32, "P": 4, "O": 74}, "density_g_per_cm3": 2.31, "r²SCAN_permittivity_at_Γ_as_a_median_of_three_cells": {"static": 4.0, "optical": 2.19}, "gap_at_Γ_eV": {"r²SCAN": 6.0, "r²SCAN+rVV10": 5.88, "PBEsol": 5.3, "HSE06": 7.1, "DD-PBE0": 10.04}}, "definitions": "A cell's barrier is the highest top on the lowest chain of hops found that takes the guest from its lowest site to a site at least 10 Å away, and counts from the lowest site. The search, in r²SCAN, pulled the guest from the low sites in many directions, ran elastic bands between some of them, converged the saddles that mattered, and relaxed to both sides of each. The other methods were run only at the first site and r²SCAN's one or two highest tops, so they can miss their own highest. It's that atom's own barrier, with no field and no other defect. The charge is the whole cell's, and the barrier has no correction for its images. The film's strain energy is that of its atoms as they stand, with the guest taken away, over the untouched film. Its lasting change compares the last site with the first, each emptied and relaxed. Two of the film's atoms count as bonded up to 0.33 Å over their covalent radii's sum, unless both are Si, Ge, B or P and they share two or more N, O or C neighbours. A bond is listed as broken or made only if their distance also changes by over 0.5 Å, and a metal's contacts with metals, Si or Ge aren't listed.", "this_charge's_mean_energy_over_the_stablest_at_mid-gap_eV": {"r²SCAN": 0.0, "HSE06": 0.18}, "mean_barrier_eV": {"r²SCAN": 3.83, "r²SCAN+rVV10": 3.8, "PBEsol": 3.59, "HSE06": 3.73, "DD-PBE0": 3.84}, "methods_spread_percent_of_r²SCAN's": 7, "methods_agree_on_the_cells'_order": true, "rates": {"about": "log₁₀ of the rate a second of such a move, from each method's mean barrier, with an assumed prefactor of 10¹³ a second, no field, and the film and the charge unchanged. An error of 0.2 eV is 1.5 powers of ten at 400 °C.", "100 °C": {"r²SCAN": -38.7, "r²SCAN+rVV10": -38.3, "PBEsol": -35.5, "HSE06": -37.4, "DD-PBE0": -38.9, "r²SCAN's_slowest_and_fastest_cells": [-40.5, -37.0]}, "400 °C": {"r²SCAN": -15.7, "r²SCAN+rVV10": -15.5, "PBEsol": -13.9, "HSE06": -14.9, "DD-PBE0": -15.7, "r²SCAN's_slowest_and_fastest_cells": [-16.6, -14.7]}}, "by_cell": {"cell 1": {"search": "9 paths that a learned potential proposed, 765 pulls (214 of them drawing together atoms of the film that had lost a bond) and 11 bands met 472 sites and 54 converged saddles, in 32,439 force calls, of which the last 6,585 gained little or nothing.", "barrier_eV": {"r²SCAN": 3.96, "r²SCAN+rVV10": 3.94, "PBEsol": 3.84, "HSE06": 4.12, "DD-PBE0": 4.63}, "r²SCAN": {"lowest_site": {"film's_bonds_changed": {"broken": {"P–O": 3}, "made": {"P–O": 1}}, "neighbours_Å": "O 1.93, O 1.94, O 2.04, O 2.07, P 2.33", "guest's_Bader_charge_e": 1.73, "cell's_moment_μB": 3.0, "guest's_Hirshfeld_moment_μB": 2.43, "highest_filled_level": {"over_the_film's_valence_edge_eV": 2.64, "share_on_the_guest": 0.57}, "lowest_empty_level": {"over_the_film's_valence_edge_eV": 4.15, "share_on_the_guest": 0.66}, "film's_strain_energy_eV": 9.23, "atoms_within_3.6_Å_of_the_guest_xyz": "O 0.03 -1.92 -0.05; O 1.40 0.18 1.33; O -1.61 -0.18 -1.23; O -0.34 2.04 -0.03; P -1.24 1.57 1.18; P -2.89 0.52 -0.87; O -2.80 1.37 0.43; Si -1.14 -2.95 0.31; P 2.20 0.36 2.61; O 3.17 1.46 -0.37; O -2.65 -2.37 0.32"}, "highest_top": {"distance_from_the_lowest_site_Å": 4.5, "film's_bonds_changed_since_then": {"broken": {"P–O": 2}, "made": {"P–O": 3}}, "neighbours_Å": "O 1.76, O 2.04, Si 2.55, P 2.80", "guest's_Bader_charge_e": 1.06, "cell's_moment_μB": 3.0, "guest's_Hirshfeld_moment_μB": 2.3, "highest_filled_level": {"over_the_film's_valence_edge_eV": 2.51, "share_on_the_guest": 0.51}, "lowest_empty_level": {"over_the_film's_valence_edge_eV": 4.17, "share_on_the_guest": 0.74}, "film's_strain_energy_eV": 8.99, "atoms_within_3.6_Å_of_the_guest_xyz": "O 0.66 -1.28 -1.01; O -0.35 -0.54 1.94; Si 1.68 -0.71 1.78; O 2.16 1.65 -0.62; P 0.19 0.54 -2.74; O -1.76 -2.38 -0.67; O -0.60 2.92 0.83; O 2.06 -2.14 1.10; P -1.72 -0.84 2.71; O 2.88 0.41 1.62; O -2.70 -1.23 1.55; Si 2.74 1.85 0.92; O 1.72 1.06 -2.96"}, "hops": [{"top_eV": 2.79, "top_is": "the highest point of a pull or a band, as no saddle converged", "neighbours_at_the_top_Å": "O 1.94, O 2.00, O 2.25, O 2.38, P 2.66", "next_site_eV": 1.41, "neighbours_there_Å": "O 1.98, P 2.17, O 2.19, O 2.41", "guest_moves_Å": 3.0, "film's_largest_move_Å": 3.7, "lesser_sites_passed": 5}, {"top_eV": 3.19, "neighbours_at_the_top_Å": "O 2.07, P 2.17, O 2.31, O 2.75", "next_site_eV": 2.05, "neighbours_there_Å": "O 1.74, P 2.17", "guest_moves_Å": 2.0, "film's_largest_move_Å": 1.9, "lesser_sites_passed": 2}, {"top_eV": 3.96, "neighbours_at_the_top_Å": "O 1.76, O 2.04, Si 2.55, P 2.80", "next_site_eV": 1.91, "neighbours_there_Å": "O 1.95, O 1.96, O 2.19, O 2.39", "guest_moves_Å": 5.6, "film's_largest_move_Å": 2.7, "lesser_sites_passed": 2}, {"top_eV": 3.9, "top_is": "the highest point of a pull or a band, as no saddle converged", "neighbours_at_the_top_Å": "O 1.93, O 1.95, O 2.25, O 2.29", "next_site_eV": 1.03, "neighbours_there_Å": "O 1.93, O 1.95, O 2.00, O 2.11, Si 2.40", "guest_moves_Å": 1.9, "film's_largest_move_Å": 2.8, "lesser_sites_passed": 6}, {"top_eV": 3.06, "neighbours_at_the_top_Å": "O 1.79, O 1.97, O 2.11, Si 2.43, O 2.75", "next_site_eV": 1.7, "neighbours_there_Å": "O 1.89, O 2.01, O 2.04, O 2.07, Si 2.38", "guest_moves_Å": 0.4, "film's_largest_move_Å": 3.2, "lesser_sites_passed": 1}, {"top_eV": 3.45, "neighbours_at_the_top_Å": "O 1.83, O 1.92, O 2.19", "next_site_eV": 2.45, "neighbours_there_Å": "O 1.71, O 1.96, P 2.32, O 2.44", "guest_moves_Å": 2.8, "film's_largest_move_Å": 1.3, "lesser_sites_passed": 3}], "film's_bonds_changed_at_the_end": {"broken": {"P–O": 3}, "made": {"P–O": 4}}, "lasting_change_in_the_film_eV": 4.79}}, "cell 2": {"search": "12 paths that a learned potential proposed, 730 pulls (272 of them drawing together atoms of the film that had lost a bond) and 21 bands met 456 sites and 61 converged saddles, in 31,823 force calls, of which the last 5,494 gained little or nothing.", "barrier_eV": {"r²SCAN": 3.71, "r²SCAN+rVV10": 3.7, "PBEsol": 3.34, "HSE06": 3.47, "DD-PBE0": 3.43}, "r²SCAN": {"lowest_site": {"film's_bonds_changed": {"broken": {"P–O": 3}}, "neighbours_Å": "O 1.87, O 1.88, O 1.89, P 2.10", "guest's_Bader_charge_e": 1.68, "cell's_moment_μB": 1.0, "guest's_Hirshfeld_moment_μB": 0.62, "highest_filled_level": {"over_the_film's_valence_edge_eV": 2.0, "share_on_the_guest": 0.46}, "lowest_empty_level": {"over_the_film's_valence_edge_eV": 3.42, "share_on_the_guest": 0.51}, "film's_strain_energy_eV": 12.09, "atoms_within_3.6_Å_of_the_guest_xyz": "O 0.29 -1.48 -1.11; O -1.79 -0.24 0.54; O 1.66 -0.15 0.89; P -0.15 1.99 -0.66; Si -2.40 -1.59 1.20; Si 1.20 -1.66 -2.45; Si 2.35 0.51 2.19; O -1.17 -2.54 1.72; O -0.02 3.02 -1.71"}, "highest_top": {"distance_from_the_lowest_site_Å": 7.3, "film's_bonds_changed_since_then": {"broken": {"Si–O": 2, "P–O": 1}, "made": {"Si–O": 1, "Si–P": 1, "P–O": 3}}, "neighbours_Å": "O 1.68, O 1.90, Si 2.38, O 2.59", "guest's_Bader_charge_e": 0.99, "cell's_moment_μB": 1.0, "guest's_Hirshfeld_moment_μB": 0.84, "highest_filled_level": {"over_the_film's_valence_edge_eV": 2.66, "share_on_the_guest": 0.76}, "lowest_empty_level": {"over_the_film's_valence_edge_eV": 4.17, "share_on_the_guest": 0.7}, "film's_strain_energy_eV": 12.99, "atoms_within_3.6_Å_of_the_guest_xyz": "O -0.83 0.33 -1.43; O 0.78 -1.27 1.17; Si 1.64 1.72 -0.20; O -2.05 -1.55 0.31; O 0.41 2.81 0.03; Si 1.27 -2.61 0.39; O 0.00 -3.10 -0.48; O 2.76 1.24 0.92; O -2.99 0.99 0.92; Si -3.29 -0.48 0.33; O 2.48 -2.20 -0.60; Si -1.60 -2.93 -0.46"}, "hops": [{"top_eV": 2.62, "neighbours_at_the_top_Å": "O 1.93, O 1.97, P 2.06, O 2.26, O 2.27", "next_site_eV": 1.48, "neighbours_there_Å": "O 1.87, O 1.94, P 2.08", "guest_moves_Å": 0.9, "film's_largest_move_Å": 3.1, "lesser_sites_passed": 1}, {"top_eV": 3.46, "neighbours_at_the_top_Å": "O 1.76, O 2.10, Si 2.34, P 2.40, O 2.43", "next_site_eV": 1.07, "neighbours_there_Å": "O 1.69, O 2.06, Si 2.35, Si 2.37", "guest_moves_Å": 1.8, "film's_largest_move_Å": 3.0, "lesser_sites_passed": 5}, {"top_eV": 2.95, "neighbours_at_the_top_Å": "O 1.67, Si 2.37, Si 2.46", "next_site_eV": 1.87, "neighbours_there_Å": "O 1.68, O 2.33, Si 2.36, Si 2.41", "guest_moves_Å": 1.5, "film's_largest_move_Å": 0.7, "lesser_sites_passed": 1}, {"top_eV": 2.86, "top_is": "the highest point of a pull or a band, as no saddle converged", "neighbours_at_the_top_Å": "O 1.91, O 2.35, Si 2.37, O 2.51", "next_site_eV": 1.28, "neighbours_there_Å": "O 1.82, O 1.86, P 2.28, Si 2.38", "guest_moves_Å": 0.4, "film's_largest_move_Å": 1.8, "lesser_sites_passed": 1}, {"top_eV": 3.37, "top_is": "the highest point of a pull or a band, as no saddle converged", "neighbours_at_the_top_Å": "O 1.69, P 2.42, Si 2.81", "next_site_eV": 1.33, "neighbours_there_Å": "O 1.69, O 2.19, P 2.25, Si 2.31", "guest_moves_Å": 2.8, "film's_largest_move_Å": 2.6, "lesser_sites_passed": 4}, {"top_eV": 3.71, "neighbours_at_the_top_Å": "O 1.68, O 1.90, Si 2.38, O 2.59", "next_site_eV": 2.49, "neighbours_there_Å": "O 1.68, O 2.00", "guest_moves_Å": 5.5, "film's_largest_move_Å": 5.8, "lesser_sites_passed": 6}], "film's_bonds_changed_at_the_end": {"broken": {"Si–O": 1, "P–O": 1}, "made": {"Si–O": 1, "P–O": 3}}, "lasting_change_in_the_film_eV": 5.81}}, "cell 3": {"search": "11 paths that a learned potential proposed, 748 pulls (264 of them drawing together atoms of the film that had lost a bond) and 24 bands met 389 sites and 65 converged saddles, in 32,272 force calls, of which the last 1,328 gained little or nothing.", "barrier_eV": {"r²SCAN": 3.81, "r²SCAN+rVV10": 3.77, "PBEsol": 3.6, "HSE06": 3.61, "DD-PBE0": 3.46}, "r²SCAN": {"lowest_site": {"film's_bonds_changed": {"broken": {"P–O": 3}}, "neighbours_Å": "O 1.71, O 1.90, O 1.90, P 2.17", "guest's_Bader_charge_e": 1.81, "cell's_moment_μB": 1.0, "guest's_Hirshfeld_moment_μB": 0.61, "highest_filled_level": {"over_the_film's_valence_edge_eV": 2.77, "share_on_the_guest": 0.47}, "lowest_empty_level": {"over_the_film's_valence_edge_eV": 4.23, "share_on_the_guest": 0.43}, "film's_strain_energy_eV": 14.07, "atoms_within_3.6_Å_of_the_guest_xyz": "O -0.86 1.16 0.91; O 1.48 0.65 -0.99; O -1.03 -1.39 -0.79; P 0.85 -1.14 1.64; O 1.24 -2.55 0.90; Si -0.74 -2.42 -2.01; Si 2.41 1.96 -1.12; O -1.08 3.06 -1.12; O 0.28 -1.65 -3.01; O -2.47 1.11 -2.16"}, "highest_top": {"distance_from_the_lowest_site_Å": 8.3, "film's_bonds_changed_since_then": {"broken": {"Si–O": 3}, "made": {"Si–O": 2, "P–O": 2}}, "neighbours_Å": "O 1.65, O 1.93, Si 2.35", "guest's_Bader_charge_e": 0.86, "cell's_moment_μB": 1.0, "guest's_Hirshfeld_moment_μB": 0.83, "highest_filled_level": {"over_the_film's_valence_edge_eV": 2.24, "share_on_the_guest": 0.76}, "lowest_empty_level": {"over_the_film's_valence_edge_eV": 3.74, "share_on_the_guest": 0.57}, "film's_strain_energy_eV": 11.71, "atoms_within_3.6_Å_of_the_guest_xyz": "O -0.44 -1.49 -0.57; O 1.71 0.89 0.07; Si -0.47 1.23 -1.95; P 2.76 -0.16 -0.46; O 2.38 -1.45 0.36; O 2.31 -0.55 -1.94; O -0.87 2.67 -1.28; O -1.71 0.65 -2.78; O -3.32 0.97 -0.66; O 0.67 1.63 -3.04; O -0.86 -0.47 3.41"}, "hops": [{"top_eV": 2.84, "neighbours_at_the_top_Å": "O 1.72, P 2.11, O 2.23, O 2.34", "next_site_eV": 1.2, "neighbours_there_Å": "O 1.69, O 1.96, P 2.35, Si 2.48, O 2.75", "guest_moves_Å": 2.0, "film's_largest_move_Å": 1.8, "lesser_sites_passed": 4}, {"top_eV": 3.2, "neighbours_at_the_top_Å": "O 1.77, O 1.85, O 2.02, Si 2.40", "next_site_eV": 1.86, "neighbours_there_Å": "O 1.86, O 1.88, O 1.90, Si 2.33", "guest_moves_Å": 2.0, "film's_largest_move_Å": 2.6, "lesser_sites_passed": 1}, {"top_eV": 3.71, "neighbours_at_the_top_Å": "O 1.77, O 2.00, O 2.15, Si 2.31, O 2.35", "next_site_eV": 1.26, "neighbours_there_Å": "O 1.73, O 1.75, P 2.24, O 2.46", "guest_moves_Å": 4.7, "film's_largest_move_Å": 2.7, "lesser_sites_passed": 9}, {"top_eV": 3.43, "neighbours_at_the_top_Å": "O 1.69, O 2.04, O 2.17, O 2.57", "next_site_eV": 2.08, "neighbours_there_Å": "O 1.71, O 2.06, O 2.11, O 2.20, Si 2.39", "guest_moves_Å": 1.3, "film's_largest_move_Å": 1.5}, {"top_eV": 3.81, "neighbours_at_the_top_Å": "O 1.65, O 1.93, Si 2.35", "next_site_eV": 2.07, "neighbours_there_Å": "O 1.69, O 1.99, O 2.09, Si 2.39, O 2.75", "guest_moves_Å": 2.2, "film's_largest_move_Å": 4.8, "lesser_sites_passed": 4}, {"top_eV": 3.25, "neighbours_at_the_top_Å": "O 1.70, O 2.02, O 2.12, Si 2.35, O 2.69", "next_site_eV": 2.73, "neighbours_there_Å": "O 1.69, O 1.97, O 2.14, Si 2.33", "guest_moves_Å": 2.0, "film's_largest_move_Å": 1.4, "lesser_sites_passed": 1}], "film's_bonds_changed_at_the_end": {"broken": {"Si–O": 4}, "made": {"Si–O": 3, "P–O": 2}}, "lasting_change_in_the_film_eV": 5.54}}}, "doubts": ["Some of these results are doubtful; see the notes after them."], "notes_on_the_results": {"doubts": ["In cell 1 the guest leaves the film damaged, so a lower way probably exists, which may be a collective one.", "In cell 2 the guest leaves the film damaged, so a lower way probably exists, which may be a collective one.", "In the single step over the highest top in cell 2, one of the film's atoms moves 2.3 Å, and the guest only 0.4 Å. That may be what frees the guest, or a lower chain may avoid it.", "In cell 3 the guest leaves the film damaged, so a lower way probably exists, which may be a collective one.", "The search in cell 3 was still finding lower chains or sites near its end."]}, "run_times": ["further relaxations at one charge, in r²SCAN at the searches' cutoff, in our DFT code, 3 runs (111 atoms): 186 to 234 s each on one H100.", "a stretch of the search for hops, in r²SCAN at the searches' cutoff, in our DFT code, 10 runs (111 atoms): 216 to 4,242 s each on one H100.", "searches for saddles and their ends with a learned potential, and not DFT, 6 runs (111 atoms): 594 to 688 s each on one shared H100.", "saddles from proposed paths, in r²SCAN at the searches' cutoff, in our DFT code, 3 runs (111 atoms): 667 to 1,015 s each on one H100.", "bands that could complete a lower chain, in r²SCAN at the searches' cutoff, in our DFT code, 2 runs (111 atoms): 25 to 89 s each on one H100.", "single points in r²SCAN, with the search for lower states, in our DFT code, 12 runs (110 to 111 atoms): 63 to 1,486 s each on 8 vCPUs (AMD EPYC 9755).", "single points in r²SCAN, then r²SCAN+rVV10, then PBEsol, with the search for lower states, in our DFT code, 8 runs (111 atoms): 263 to 547 s each on 8 vCPUs (AMD EPYC 9755).", "single points in HSE06, then DD-PBE0, with the search for lower states, in our DFT code, 8 runs (111 atoms): 38 to 54 s each on one H100.", "relaxations of the film with the guest taken out, in r²SCAN at the searches' cutoff, in our DFT code, 3 runs (110 atoms): 467 to 476 s each on 4 vCPUs (AMD EPYC 9755)."]}